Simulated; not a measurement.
{"material": "amorphous C₅₅B₄₀H₅ at 2.449 g/cm³", "nominal_atomic_percent": {"B": 40.0, "C": 55.0, "H": 5.0}, "how_its_cells_were_made": "Learned potentials (NEPs) cooled 6 melts of about 103 atoms (starting temperature 3700 to 4000 K) at 33 to 130 K/ps, at the stated density. Of several coolings of each, the amorphous one of lowest energy was annealed by the learned potential PET-MAD. The amorphous ones were 5 from NEP89. VASP, in r²SCAN+rVV10 without spin, then relaxed each glass's atoms at 0 K. Springs hindered gas molecules from forming while it was hot. The density is an input. So fast a quench leaves far more dangling bonds than a real film has, and the composition may really crystallise or unmix.", "remarks": ["Some of these results are doubtful; see the notes after them."], "cells": 5, "density": {"method": "It's an input.", "g_per_cm3": 2.45}, "pressure": {"method": "The static pressure at that density, in r²SCAN+rVV10 by our DFT code.", "known_error": "It was within 1.5 GPa of VASP's in 19 films. It depends on the quench, and isn't a prediction of a deposited film's stress.", "gpa": 5.0}, "thermal_conductivity": {"method": "Calculated by the harmonic theory of Allen and Feldman, in r²SCAN+rVV10 without spin, by our plane-wave PAW DFT code. That relaxed each cell's atoms again at its volume, to 0.003 eV/Å, and found its force constants by perturbation theory, at 500 eV and the k-point (¼, ¼, ¼). They were interpolated to 4×4×4 wavevectors. The long-ranged forces of the Born charges are left out in every cell, where the filled and empty levels at that k-point, which may be a defect's, lie within 0.5 eV, and the levels there are smeared by 0.05 eV. A mode's diffusivity sums its couplings to the others by the heat flux, and we gave that sum's delta function a Gaussian's standard deviation of 2.3 to 2.4 meV, which is four spacings of the lower half of the modes. The modes have Bose–Einstein statistics, and the structure is frozen at every temperature. Anharmonicity, the long free paths of sound waves, any electrons' heat and a film's interfaces are left out.", "known_error": "It failed its check, and can read far too low. For 17 films of silicon nitride, silicon and carbon at room temperature, it gave a median 0.7 of the measured value, and 0.4 to 1.0 for eight in ten. It told them apart no better than one constant does. Hydrogenated silicon came out at a third of the measured value, and a bulk diamond-like carbon at under a tenth. Three carbon films read 0.8 to 1.5 at room temperature, and 0.4 to 0.9 at 100 K.", "numerical_tests": "In tests on ten networks' cells, more k-points moved the value at 300 K by 1% or less, and the Born charges' forces by up to 3%. Twice the atoms raised silicon's by 11%. VASP's force constants, with our own sum, agreed within about 1% in one cell.", "cautions": ["Some of these results are doubtful; see the notes after them."], "at_300_k_w_per_m_k": 1.75, "its_standard_error_over_the_cells": 0.01, "by_cell_at_300_k_w_per_m_k": {"1": 1.78, "2": 1.74, "3": 1.71, "4": 1.75, "5": 1.78}, "thermal_diffusivity_at_300_k_mm2_per_s": 0.772, "by_temperature_w_per_m_k": {"100 K": 0.445, "150 K": 0.82, "200 K": 1.18, "250 K": 1.49, "300 K": 1.75, "400 K": 2.12, "500 K": 2.35, "600 K": 2.5}, "notes_on_the_results": {"cautions": ["In every cell, halving or doubling the Gaussian changes the value at 100 K by 19 to 32%."]}}, "minimum_thermal_conductivity": {"method": "Cahill and Pohl's formula, for comparison, with the speeds of sound from Voigt's averages of VASP's r²SCAN+rVV10 elastic constants. For those a learned potential proposed how the ions follow a strain.", "known_error": "For 17 films, the value at 300 K was a median 0.75 of the measured one, and 0.55 to 1.5 for eight in ten. It told them apart no better than one constant does.", "longitudinal_and_transverse_speeds_km_per_s": [12.3, 7.16], "at_300_k_w_per_m_k": 1.9, "at_high_temperature_w_per_m_k": 3.9}, "thermodynamics": {"method": "Our harmonic sums over the same r²SCAN+rVV10 modes of our DFT code, at constant volume.", "known_error": "They weren't checked against measurements. They leave out anharmonicity, expansion, the glass transition and the configurational entropy.", "heat_capacity_j_per_g_k": {"100 K": 0.14, "150 K": 0.32, "200 K": 0.526, "250 K": 0.733, "300 K": 0.926, "400 K": 1.25, "500 K": 1.49, "600 K": 1.66}, "vibrational_entropy_at_300_k_j_per_k_and_mole_of_atoms": 6.1, "zero_point_energy_mev_per_atom": 151.0}, "vibrations": {"method": "Our sums over the same harmonic r²SCAN+rVV10 modes and Allen–Feldman diffusivities of our DFT code, with the cells pooled. A participation ratio is 1 where all atoms share a mode's energy equally.", "known_error": "They weren't checked against measurements. In four cells of various glasses, VASP's wavenumbers agreed within about 5 cm⁻¹ (root mean square). So small a cell describes the lowest band poorly, and overstates a localised mode's participation ratio.", "columns": ["per cent of the modes", "their mean diffusivity in mm²/s", "per cent of the conductivity at 300 K", "their mean participation ratio at Γ"], "by_wavenumber_per_cm": {"0 to 200": [3.0, 1.878, 17.2, 0.31], "200 to 400": [12.6, 0.958, 31.9, 0.48], "400 to 600": [19.3, 0.746, 28.8, 0.48], "600 to 800": [19.0, 0.588, 15.4, 0.49], "800 to 1000": [15.3, 0.391, 5.0, 0.38], "1000 to 1200": [15.9, 0.194, 1.5, 0.3], "1200 to 1400": [10.2, 0.065, 0.2, 0.14], "1400 to 1600": [2.8, 0.012, 0.0, 0.05], "1600 to 1800": [0.3, 0.002, 0.0, 0.02], "1800 to 2000": [0.1, 0.0, 0.0, 0.01], "2600 to 2800": [0.3, 0.0, 0.0, 0.01], "2800 to 3000": [0.7, 0.0, 0.0, 0.01], "3000 to 3200": [0.4, 0.0, 0.0, 0.01], "3200 to 3400": [0.1, 0.0, 0.0, 0.01]}}, "notes_on_the_results": {"remarks": ["1 of the 6 melts ended with crystallites or stacked layers, and is left out."]}, "run_times": ["r²SCAN+rVV10 relaxation, perturbation theory and Allen–Feldman sums in our DFT code, 5 runs (102 to 106 atoms): 264 to 322 s each on 16 vCPUs (AMD EPYC)."]}